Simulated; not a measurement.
{"formula": "ScTi2Ga4", "space_group": "I4/mmm", "property": "magnetic ground state among collinear orders", "method": {"name": "r²SCAN", "program": "dft", "known_error": "On metals with no moment on V to Ni or in an f shell in our tests, it told rightly whether a magnet has a net moment or is an antiferromagnet in 4 of 7, gave moments to 7 of 18 that have no magnetic order, and made weak magnets' moments several times too large."}, "notes": ["The moments are spins alone, and a site's is that within a sphere whose radius is about 0.4 of its atom's shortest bond.", "r²SCAN can give a metal moments that are too large, or that the real one lacks, and can choose the wrong order."], "caution": "Some of these results are doubtful; see the notes after them.", "structure": {"cell": {"a": 6.552, "c": 5.484}, "sites": [["Sc", "2a", 0, 0, 0], ["Ti", "4d", 0, 0.5, 0.25], ["Ga", "8h", 0.3014, 0.3014, 0]], "relaxed_in": "r²SCAN", "starting_structure": "a calculated one from the Materials Project"}, "values": {"magnetic_order": "antiferromagnetic", "kind_of_order_is_decided_in_this_method": true, "net_moment_μB_per_formula_unit": 0.0, "site_moments_μB": {"Ti": [0.66, -0.66]}, "list_of_orders": [{"order": "spins opposed in none of the Ti–Ti pairs at 2.74 Å and 3/4 at 4.63 Å", "energy_meV_per_magnetic_atom": -7.2}, {"order": "the ground state's order (spins opposed in none of the Ti–Ti pairs at 2.74 Å and all at 4.63 Å)", "energy_meV_per_magnetic_atom": -6.6}, {"order": "spins opposed in none of the Ti–Ti pairs at 2.74 Å and half at 4.63 Å", "energy_meV_per_magnetic_atom": -3.2}, {"order": "parallel spins", "energy_meV_per_magnetic_atom": 0}]}, "ground_state": {"method": "r²SCAN", "program": "dft", "energy_above_hull_meV_per_atom": 0}, "notes_on_the_results": {"notes": ["By their coarse meshes of k-points, the list's energies can be several meV off.", "Spins are parallel out to 2.74 Å, and opposed in all of the Ti–Ti pairs at 4.63 Å and in all at 5.38 Å. The spins form alternating (100) layers, 3.3 Å apart.", "This is the lowest state found from 12 collinear starts. The list's distances and energies, per Ti, are from rougher runs with fewer k-points, on the structure relaxed from parallel spins. With the full k-points, and relaxed only where that promised a gain, this state lies 11.1 meV per Ti below parallel spins. The order that is lowest in the list ends 4.4 meV per Ti above this one. The list leaves out further states, from +7.0 up."]}}